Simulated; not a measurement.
{"formula": "BiCuS2", "space_group": "R-3m", "property": "electric field gradients and quadrupole couplings", "method": {"name": "r²SCAN+rVV10", "program": "dft", "known_error": "In our tests on 74 crystals, 83 quadrupole couplings of various elements lay typically 10% from the measured ones, and within 25% four times in five, though small ones can be far off."}, "notes": ["The gradients are for atoms at rest. Vzz is the tensor's principal value of largest size. A coupling is the size of eQVzz/h, for the isotope's tabulated quadrupole moment Q (Stone, IAEA, INDC(NDS)-0833, 2021, and for Bi arXiv:2503.19488). The gradients are calculated with harder PAW data than usual, which can change the gradients at elements other than Bi by about a tenth.", "Spin–orbit coupling is left out, which can move the gradients at and beside Bi. In our tests it moved some heavy elements' by next to nothing, and Bi's in Bi₂Se₃ by over half.", "The remaining notes are on the crystal's structure and ground state.", "r²SCAN+rVV10 puts Cu's and Ag's filled d levels too high, so such a compound's gap is typically 0.6 to 1.1 eV too narrow, and can close.", "With spin–orbit coupling a gap in r²SCAN+rVV10 is usually too narrow, so it needn't be nearer the real one than the gap without."], "structure": {"cell": {"a": 4.152, "c": 21.468}, "sites": [["Bi", "3a", 0, 0, 0], ["Cu", "3b", 0, 0, 0.5], ["S", "6c", 0, 0, 0.4021]], "relaxed_in": "r²SCAN+rVV10", "starting_structure": "a calculated one from the Alexandria database"}, "values": {"sites": {"Bi": {"Vzz_1e21_V_per_m2": 3.55, "asymmetry": 0.0, "Vzz_axis": "along c", "isotope": "209Bi", "quadrupole_coupling_size_MHz": 36.2, "highest_NQR_line_MHz": 6.04}, "Cu": {"Vzz_1e21_V_per_m2": -9.35, "asymmetry": 0.0, "isotope": "63Cu", "quadrupole_coupling_size_MHz": 49.8, "highest_NQR_line_MHz": 24.9}, "S": {"Vzz_1e21_V_per_m2": 0.49, "asymmetry": 0.0, "isotope": "33S", "quadrupole_coupling_size_MHz": 0.816, "highest_NQR_line_MHz": 0.408}}}, "ground_state": {"method": "r²SCAN+rVV10", "program": "dft", "energy_above_hull_meV_per_atom": 130, "magnetic_order": "none"}, "notes_on_the_results": {"notes": ["By Löwdin's projections, Bi's p orbital along the axis of Vzz holds 0.70 electrons, and the two across it 0.71 each on average. These counts move charge from anions to cations, so they compare only between sites with like neighbours, and to about 0.03 electron. In our tests an imbalance of under 0.2 electron followed the gradient poorly.", "The remaining notes are on the crystal's structure and ground state.", "The crystal lies 130 meV per atom above another structure of this formula, a measured one (COD 9003581) in space group Pnma."]}, "run_times": {"this_property": ["r²SCAN+rVV10 single point with electric field gradients (4 atoms, 392 k-points, 800 eV cutoff): 15 s on 4 vCPUs (Intel Xeon).", "r²SCAN+rVV10 single point (4 atoms, 392 k-points): 10 s on 4 vCPUs (Intel Xeon).", "Together these used 1.7 vCPU-minutes."]}}